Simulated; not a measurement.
{"formula": "SrBiOsO6", "space_group": "P-31c", "property": "orbital make-up of the electronic states", "method": {"name": "r²SCAN, with Löwdin's projections of the states", "program": "our DFT code", "known_error": "In our tests on 61 crystals, our DFT code and VASP agreed within 0.05 eV on a centre and 1 point on a share nine times in ten, but another choice of orbitals often changes a share by 10 to 60% of itself, and typically moves a centre by 0.1 eV, or by 0.3 for an early metal's d and 0.7 for a metal's p."}, "notes": ["Our DFT code projects the states on free atoms' orbitals, made orthogonal by Löwdin's method, and our own script averages over energy, so counts and shares are approximate.", "A shell's centre is the mean energy of the middle 80% of its filled states, over all its element's atoms, and its marks are the means around their 10% and 90% points. Its count includes its share of the bonds, so a formally empty shell has one too.", "What a shell has below the lowest energy that is counted, as in the 2s bands of N, O and F, is left out, so its count can be short.", "Energies are from the Fermi level, and states are counted down to −12 eV, or −17 for Bi 6s. A shell may have gaps between its marks, so its centre is a mean and needn't be a level. Weight in a distant band can pull a mark far out, and the centre too.", "Densities of states are of both spins, and are converged to about 5%, except beside narrow peaks and in dips. Those at the Fermi level are averaged over about 0.1 eV, so beside a steep edge they take in its tail.", "The rest of the states lies in shells that aren't named, such as most elements' outer s, or in no orbital, as between the atoms. Most metals' empty p shells aren't projected on, so their neighbours' counts and shares take in part of that weight.", "The empty d shell of Sr is projected on for the shares, and not for the counts.", "The d shell of Sr is wide enough to take in part of the neighbours' states, so its weight at the Fermi level can be too high.", "These states are calculated without spin–orbit coupling, which would split Bi 6p and Os 5d.", "The remaining notes are on the crystal's structure and ground state.", "Without a U, r²SCAN can turn an insulating oxide or halide with moments into a metal.", "The magnetic orders were compared without spin–orbit coupling, which is strong on Os, and can change which is lowest.", "r²SCAN can give a metal moments that are too large, or that the real one lacks, and can choose the wrong order."], "caution": "The crystal's structure or ground state is in some doubt; see the notes after the results.", "values": {"filled_shells": {"Bi 6s": {"electrons_per_atom": 1.6, "centre_eV": -8.99, "lower_mark_eV": -10.5, "upper_mark_eV": -1.4}, "Bi 6p": {"electrons_per_atom": 1.2, "centre_eV": -5.01, "lower_mark_eV": -7.0, "upper_mark_eV": -2.5}, "Os 5d": {"electrons_per_atom": 4.9, "centre_eV": -5.67, "lower_mark_eV": -7.0, "upper_mark_eV": -0.8}, "O 2p": {"electrons_per_atom": 4.9, "centre_eV": -3.7, "lower_mark_eV": -6.7, "upper_mark_eV": -1.8}}, "states_at_the_fermi_level_per_eV_per_atom": 0.43, "mean_states_per_eV_per_atom_in_ranges_from_the_fermi_level": {"−1.5 to 0 eV": 0.22, "−0.3 to 0 eV": 0.36, "0 to 0.3 eV": 0.34, "0 to 1.5 eV": 0.31}, "shares_at_the_fermi_level_percent": {"Os 5d": 48, "O 2p": 44, "Bi 6p": 3, "Sr 4d": 2, "the rest": 3}, "states_at_the_fermi_level_per_eV_per_atom_of_its_element": {"Sr 4d": 0.079, "Bi 6s": 0.007, "Bi 6p": 0.12, "Os 5d": 1.84, "O 2p": 0.28}}, "structure": {"cell": {"a": 5.592, "c": 10.158}, "sites": [["Sr", "2b", 0, 0, 0], ["Bi", "2c", "1/3", "2/3", 0.25], ["Os", "2d", "2/3", "1/3", 0.25], ["O", "12i", 0.0486, 0.3899, 0.6447]], "relaxed_in": "r²SCAN", "starting_structure": "a calculated one from the Alexandria database"}, "ground_state": {"method": "r²SCAN", "program": "our DFT code", "energy_above_hull_meV_per_atom": 24, "magnetic_order": "ferromagnetic", "kind_of_order_is_decided_in_this_method": false}, "notes_on_the_results": {"notes": ["Within 1.5 eV of the Fermi level the density of states, per eV and atom and averaged over about 0.1 eV, is highest (0.51) at +0.85 eV. It stays above half of that from +0.53 to +1.23 eV. Unaveraged, it is under 0.002, as in a gap or a very light band, from about −0.87 to −0.37 eV.", "The remaining notes are on the crystal's structure and ground state.", "The magnetic order is undecided, since the lowest states are too close to rank with confidence.", "The Os ions lie on a symmetry axis and, by a rough count from the net moment, may have their d level partly filled. Uniform strains that split it led to no clearly lower state, but no run started from a Jahn–Teller distortion that alternates from ion to ion. So r²SCAN could have missed a gap that needs such a distortion, or an order of the orbitals or charges."]}, "run_times": {"this_property": ["Our DFT code, r²SCAN single point with density of states, 2 runs (18 atoms, 256 k-points, 1,372-point k-mesh for the density of states, spin-polarised): 88 s to 2.1 min each on 16 vCPUs (Intel Xeon).", "Of these, the runs added for the analysis of the shells (methods run: r²SCAN) used 34 vCPU-minutes.", "Of these, the runs added for the analysis of the Fermi level (methods run: r²SCAN) used 23 vCPU-minutes.", "A calculation may also rest on runs that weren't added for it."]}}